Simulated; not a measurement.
{"formula": "CuInGa2", "space_group": "Cmcm", "property": "orbital make-up of the electronic states", "method": {"name": "r²SCAN, with Löwdin's projections of the states", "program": "our DFT code", "known_error": "In our tests on 61 crystals, our DFT code and VASP agreed within 0.05 eV on a centre and 1 point on a share nine times in ten, but another choice of orbitals often changes a share by 10 to 60% of itself, and typically moves a centre by 0.1 eV, or by 0.3 for an early metal's d and 0.7 for a metal's p."}, "notes": ["Our DFT code projects the states on free atoms' orbitals, made orthogonal by Löwdin's method, and our own script averages over energy, so counts and shares are approximate.", "A shell's centre is the mean energy of the middle 80% of its filled states, over all its element's atoms, and its marks are the means around their 10% and 90% points. Its count includes its share of the bonds, so a formally empty shell has one too.", "Energies are from the Fermi level, and states are counted down to −12 eV, or −17 for In 5s, In 5p, Ga 4s and Ga 4p. A shell may have gaps between its marks, so its centre is a mean and needn't be a level. Weight in a distant band can pull a mark far out, and the centre too.", "Densities of states are of both spins, and are converged to about 5%, except beside narrow peaks and in dips. Those at the Fermi level are averaged over about 0.1 eV, so beside a steep edge they take in its tail.", "The rest of the states lies in shells that aren't named, such as most elements' outer s, or in no orbital, as between the atoms. Most metals' empty p shells aren't projected on, so their neighbours' counts and shares take in part of that weight.", "These states are calculated without spin–orbit coupling, which would split In 5p."], "structure": {"cell": {"a": 3.931, "b": 9.356, "c": 7.629}, "sites": [["Cu", "4c", 0, 0.2253, 0.25], ["In", "4c", 0, 0.9421, 0.25], ["Ga", "8f", 0, 0.3548, 0.5455]], "relaxed_in": "r²SCAN", "starting_structure": "a calculated one from the Alexandria database"}, "values": {"filled_shells": {"Cu 3d": {"electrons_per_atom": 9.7, "centre_eV": -3.83, "lower_mark_eV": -4.7, "upper_mark_eV": -2.9}, "In 5s": {"electrons_per_atom": 1.2, "centre_eV": -4.82, "lower_mark_eV": -9.3, "upper_mark_eV": -0.9}, "In 5p": {"electrons_per_atom": 1.7, "centre_eV": -4.57, "lower_mark_eV": -9.4, "upper_mark_eV": -0.8}, "Ga 4s": {"electrons_per_atom": 1.2, "centre_eV": -5.96, "lower_mark_eV": -9.9, "upper_mark_eV": -1.3}, "Ga 4p": {"electrons_per_atom": 2.1, "centre_eV": -3.99, "lower_mark_eV": -8.6, "upper_mark_eV": -0.8}}, "states_at_the_fermi_level_per_eV_per_atom": 0.37, "mean_states_per_eV_per_atom_in_ranges_from_the_fermi_level": {"−1.5 to 0 eV": 0.34, "−0.3 to 0 eV": 0.37, "0 to 0.3 eV": 0.34, "0 to 1.5 eV": 0.36}, "shares_at_the_fermi_level_percent": {"Ga 4p": 36, "Ga 4s": 20, "In 5p": 18, "In 5s": 10, "Cu 3d": 8, "the rest": 7}, "states_at_the_fermi_level_per_eV_per_atom_of_its_element": {"Cu 3d": 0.12, "In 5s": 0.15, "In 5p": 0.27, "Ga 4s": 0.15, "Ga 4p": 0.27}}, "ground_state": {"method": "r²SCAN", "program": "our DFT code", "energy_above_hull_meV_per_atom": 95, "magnetic_order": "none"}, "notes_on_the_results": {"notes": ["Within 1.5 eV of the Fermi level the density of states, per eV and atom and averaged over about 0.1 eV, is highest (0.40) at −1.40 eV. Within 1.5 eV of the Fermi level it is lowest (0.28) at −0.50 eV."]}, "run_times": {"this_property": ["Our DFT code, r²SCAN single point with density of states (8 atoms, 500 k-points, 2,916-point k-mesh for the density of states): 26 s on 16 vCPUs (AMD EPYC)."]}}